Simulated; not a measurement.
{"formula": "PdCu2AgAu", "space_group": "C2/m", "property": "relaxed structure and formation energy", "method": {"name": "r²SCAN", "program": "dft", "known_error": "On alloys and other crystals with few anions or none in our tests, it missed measured formation enthalpies by 0.05 eV per atom and volumes by 1.5% on average. Its competing phases and elements may have used any of our builds. Put on one zero, their energies agreed within 0.13 meV per atom in nine of ten, but about one magnetic run in fifty ended in another state."}, "notes": ["A learned potential took the relaxation's first steps, and DFT finished it. No distortion of lower symmetry was looked for, except any that an order of spins or orbitals brings, so the crystal may be unstable against one.", "The values with spin–orbit coupling rest on a further run, with no atom moved. All the others leave it out.", "The hull is built from a list of measured and predicted phases of these elements, in the same method. Most of those were relaxed by a learned potential and then loosely by DFT, which in a few left the potential's cell as it was.", "In our tests the cohesive energies of 22 transition metals missed by 0.4 eV per atom on average, and a compound carries its elements' errors in proportion.", "The states at the Fermi level are averaged over about 0.1 eV.", "A label such as Cu1 counts that element's sites, in the structure's order.", "The formation energy is relative to fcc Pd (ferromagnetic in r²SCAN, unlike the real metal; the moments lower that metal by about 10 meV per Pd atom), fcc Cu, fcc Ag and fcc Au.", "Our list of phases has no other structure of this formula, so none was compared."], "values": {"formation_energy_eV_per_atom": -0.041, "energy_above_hull_meV_per_atom": 74, "cohesive_energy_eV_per_atom": 3.68, "band_gap_eV": 0.0, "states_at_fermi_level_per_eV_per_atom": 0.29, "unenhanced_sommerfeld_coefficient_mJ_per_K2_per_mol_of_atoms": 0.68, "density_g_per_cm3": 12.26, "volume_Å3_per_atom": 14.59, "magnetic_order": "none", "formation_energy_with_spin_orbit_eV_per_atom": -0.045, "band_gap_with_spin_orbit_eV": 0.0, "states_at_fermi_level_with_spin_orbit_per_eV_per_atom": 0.29, "dimensions_of_bonding": 3, "is_polar": false, "nearest_neighbours_Å": {"Pd–Cu": 2.61, "Cu–Ag": 2.69, "Cu–Au": 2.7}, "neighbours": {"Pd": "6 Cu at 2.61 to 2.84 Å, 1 Pd at 2.69 Å, 3 Au (2 at 2.79 and 1 at 2.81 Å) and 2 Ag at 2.79 Å [cuboctahedron]", "Cu1": "5 Ag (2 at 2.69, 1 at 2.71 and 2 at 2.82 Å), 3 Au (2 at 2.72 and 1 at 2.73 Å), 1 Pd at 2.72 Å and 3 Cu (1 at 2.74 and 2 at 2.83 Å) [cuboctahedron]", "Cu2": "5 Pd (2 at 2.61, 1 at 2.67 and 2 at 2.84 Å), 3 Cu (1 at 2.61 and 2 at 2.88 Å), 3 Au (2 at 2.70 and 1 at 2.71 Å) and 1 Ag at 2.72 Å [cuboctahedron]", "Ag": "6 Cu at 2.69 to 2.82 Å, 1 Ag at 2.70 Å, 2 Pd at 2.79 Å and 3 Au (2 at 2.79 and 1 at 2.80 Å) [cuboctahedron]", "Au": "6 Cu at 2.70 to 2.73 Å, 3 Pd (2 at 2.79 and 1 at 2.81 Å) and 3 Ag (2 at 2.79 and 1 at 2.80 Å) [cuboctahedron]"}, "shortest_distances_of_other_pairs_Å": {"Au–Au": 3.95}, "lowest_mixture_of_other_formulas": [{"formula": "PdCu2Au", "space_group": "I4/mmm", "share_of_atoms": 0.56, "formation_energy_eV_per_atom": -0.14, "structure_is_from": "OQMD"}, {"formula": "Ag3Au", "space_group": "Pm-3m", "share_of_atoms": 0.16, "formation_energy_eV_per_atom": -0.059, "structure_is_from": "the Materials Project"}, {"formula": "PdCu3", "space_group": "P4/mmm", "share_of_atoms": 0.16, "formation_energy_eV_per_atom": -0.102, "structure_is_from": "the Materials Project"}, {"formula": "PdAg4Au", "space_group": "C2/m", "share_of_atoms": 0.12, "formation_energy_eV_per_atom": -0.086, "structure_is_from": "Alexandria"}], "energy_above_that_mixture_meV_per_atom": 74}, "structure": {"cell": {"a": 8.845, "b": 3.953, "c": 8.361, "beta": 93.72}, "sites": [["Pd", "4i", 0.0626, 0, 0.3575], ["Cu", "4i", 0.1499, 0, 0.0516], ["Cu", "4i", 0.3564, 0, 0.4524], ["Ag", "4i", 0.4478, 0, 0.1482], ["Au", "4i", 0.2453, 0, 0.7474]], "relaxed_in": "r²SCAN", "before_relaxation": {"source": "a calculated one from the Alexandria database", "space_group": "C2/m", "cell": {"a": 8.953, "b": 4.015, "c": 8.461, "beta": 93.89}, "sites": [["Pd", "4i", 0.0632, 0, 0.3578], ["Cu", "4i", 0.1499, 0, 0.0518], ["Cu", "4i", 0.357, 0, 0.4525], ["Ag", "4i", 0.4481, 0, 0.1487], ["Au", "4i", 0.2448, 0, 0.7469]]}}, "notes_on_the_results": {"notes": ["No lower state came from starting with parallel or opposed spins."]}, "run_times": {"relaxation_and_ground_state": ["The learned potential PET-MAD, first guess at the structure, which DFT may not use (10 atoms): 11 s on 4 vCPUs (AMD EPYC).", "r²SCAN single point, 4 runs (10 atoms): from 10 s (72 k-points, spin-polarised) to 18 s (243 k-points, light settings) on 4 vCPUs (AMD EPYC), summing to 50 s.", "r²SCAN single point, 9 runs: from 7 s (10 atoms, 243 k-points, spin-polarised, light settings) to 62 s (20 atoms, 120 k-points, spin-polarised, light settings) on 16 vCPUs, summing to 3.3 min.", "r²SCAN relaxation, 2 runs (10 atoms, 5 steps): 19 s (648 k-points) and 21 s (300 k-points) on 16 vCPUs.", "r²SCAN single point with band energies (10 atoms, 320 k-points, bands at 414 k-points): 26 s on 16 vCPUs (AMD EPYC).", "r²SCAN single point with density of states (10 atoms, 144 k-points, 1,152-point k-mesh for the density of states): 19 s on 16 vCPUs (Intel Xeon).", "r²SCAN+SOC single point with density of states (10 atoms, 144 k-points, 1,152-point k-mesh for the density of states): 60 s on 16 vCPUs (Intel Xeon).", "Together these used 95 vCPU-minutes."]}}